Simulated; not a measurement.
{"formula": "La2Si3O9", "space_group": "C2/m", "property": "surface energy and band edges", "of": {"face": "(1 1 -2)", "termination": "O, with O at 0.16 Å and 2 O at 0.35 Å beneath it as cut"}, "method": {"name": "r²SCAN on a slab, with HSE06 for the band edges that are marked so", "program": "dft", "known_error": "In our tests on ten faces, ionisation energies were on average 0.4 eV off in HSE06 and 0.8 in r²SCAN, and up to 1.1 and 1.7 too low (MgO), and seven faces' affinities 0.3 and 0.4 eV off on average, and up to 0.9 and 1.2; the surface energy is untested."}, "notes": ["The band edges are the crystal's own, and leave out the face's states in the gap.", "The cut breaks 17.4 La–O (2.38 to 3.21 Å) and 3.9 Si–O (1.73 to 1.75 Å) bonds per nm², for the two new faces together.", "The slab is bare and stoichiometric. A learned potential (PET-OMat) chose its cut and starting positions, from which r²SCAN relaxed it, with its middle held. A reconstruction may have been missed.", "The remaining notes are on the crystal's structure and ground state.", "The gap in r²SCAN is typically 20 to 30% too narrow, by our tests."], "caution": "Some of these results are doubtful; see the notes after them.", "structure": {"cell": {"a": 16.621, "b": 5.489, "c": 7.393, "beta": 111.34}, "sites": [["La", "4i", 0.1135, 0, 0.7141], ["La", "4i", 0.2102, 0, 0.3296], ["Si", "4g", 0, 0.2367, 0], ["Si", "4i", 0.3314, 0, 0.9566], ["Si", "4i", 0.4316, 0, 0.5732], ["O", "4h", 0, 0.2976, 0.5], ["O", "4i", 0.0222, 0, 0.1703], ["O", "4i", 0.2635, 0, 0.7375], ["O", "4i", 0.2877, 0, 0.1155], ["O", "4i", 0.4761, 0, 0.8238], ["O", "8j", 0.1083, 0.2541, 0.0134], ["O", "8j", 0.1436, 0.2792, 0.4876]], "relaxed_in": "r²SCAN", "starting_structure": "a calculated one from the Materials Project", "slab": {"atoms": 168, "thickness_A": 18.3, "surface_cell": {"a": 8.75, "b": 12.12, "gamma": 103.1}}}, "values": {"surface_energy_J_per_m2": 0.93, "ionisation_energy_eV": 7.24, "electron_affinity_eV": 2.11, "ionisation_energy_hse06_eV": 8.02, "electron_affinity_hse06_eV": 1.63, "gap_at_face_eV": 4.64, "filled_surface_states_above_valence_top_eV": 0.38, "empty_surface_states_below_conduction_bottom_eV": 0.1, "tensile_surface_stress_averaged_over_directions_N_per_m": 0.7, "outer_atoms_move_out_from_slab_middle_A": {"O": 0.27}}, "ground_state": {"method": "r²SCAN", "program": "dft", "energy_above_hull_meV_per_atom": 72, "magnetic_order": "none"}, "notes_on_the_results": {"notes": ["Relaxing moves O atoms by up to 1.9 Å, so the values are of a face that has rearranged, and may no longer end as it was cut.", "The surface energy isn't converged with thickness: a thinner slab gives 1.04 J/m².", "The gap at the face isn't converged with thickness: a thinner slab's is at most 4.32 eV.", "The remaining notes are on the crystal's structure and ground state.", "The crystal's relaxation began in space group P-1 with 28 atoms in the primitive cell, and ended within 0.03 Å of the higher symmetry of space group C2/m.", "Another structure of this formula, one from the Materials Project in space group P6_3/m, lies 29 meV per atom below the crystal."]}, "run_times": {"this_property": ["The learned potential PET-OMat, first guess at the structure, which DFT may not use (28 atoms): 23 s on 4 vCPUs (AMD EPYC).", "The learned potential PET-OMat, screening and relaxations of candidate slabs, 3 runs (at most 128 atoms): from 2.7 min (1 face) to 20 min (15 faces) on 16 vCPUs (AMD EPYC), summing to 27 min.", "r²SCAN relaxation in a fixed cell, 6 runs (cell with vacuum): from 14 s (56 atoms, 9 k-points, 7 steps) to 67 s (168 atoms, 4 k-points, 9 steps) on 16 vCPUs (AMD EPYC), summing to 3.6 min.", "r²SCAN single point, 12 runs: from 5 s (28 atoms, 48 k-points) to 86 s (168 atoms, 8 k-points, cell with vacuum) on 16 vCPUs, summing to 6.6 min.", "r²SCAN single point with band energies, 4 runs: from 4 s (28 atoms, 36 k-points, bands at 1 k-point) to 5.2 min (168 atoms, 8 k-points, bands at 22 k-points, cell with vacuum) on 16 vCPUs, summing to 10 min.", "r²SCAN single point with band energies (28 atoms, 16 k-points, bands at 1 k-point): 5 s on 4 vCPUs (AMD EPYC).", "HSE06 single point, 4 runs: from 10 s (28 atoms, 16 k-points) to 79 s (112 atoms, 3 k-points, cell with vacuum) on 16 vCPUs (AMD EPYC), summing to 2.8 min.", "Together these used 13 vCPU-hours.", "These runs were for 3 cuts of its faces together."]}}